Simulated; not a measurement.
{"formula": "Ca2MnGeO6", "space_group": "P2_1/c", "property": "magnetic ground state among collinear orders", "method": {"name": "r²SCAN+U (U = 1.7 eV on Mn)", "program": "dft", "known_error": "On oxides and halides with a U in our tests, it told rightly whether a magnet has a net moment or is an antiferromagnet in 158 of 184, missed measured ordered moments by 0.3 μB on average, and gave an order to 10 of 11 that really have none. Its competing phases and elements may have used one too. Put on one zero, their energies agreed within 0.13 meV per atom in nine of ten, but about one magnetic run in fifty ended in another state."}, "notes": ["The moments are spins alone, and a site's is that within a sphere whose radius is about 0.4 of its atom's shortest bond.", "In our tests on oxides, the gap in r²SCAN with a U missed measured ones by 0.5 eV on average, and was about as often too wide as too narrow."], "caution": "Some of these results are doubtful; see the notes after them.", "structure": {"cell": {"a": 5.261, "b": 5.289, "c": 9.114, "beta": 125.23}, "sites": [["Ca", "4e", 0.2428, 0.0369, 0.75], ["Mn", "2a", 0, 0, 0], ["Ge", "2d", 0.5, 0, 0.5], ["O", "4e", 0.1775, 0.2125, 0.4638], ["O", "4e", 0.2518, 0.7146, 0.4635], ["O", "4e", 0.3209, 0.0124, 0.251]], "relaxed_in": "r²SCAN+U (U = 1.7 eV on Mn)", "starting_structure": "a calculated one from the Alexandria database"}, "values": {"magnetic_order": "ferromagnetic", "kind_of_order_is_decided_in_this_method": true, "net_moment_μB_per_formula_unit": 3.0, "magnetisation_T": 0.34, "site_moments_μB": {"Mn": 2.61}, "list_of_orders": [{"order": "parallel spins", "energy_meV_per_magnetic_atom": 0}, {"order": "spins opposed in 3/10 of the Mn–Mn pairs at 5.27 Å, none at 5.29 Å and half at 7.44 Å", "energy_meV_per_magnetic_atom": 1.7}, {"order": "spins opposed in 2/5 of the Mn–Mn pairs at 5.27 Å, none at 5.29 Å and all at 7.44 Å", "energy_meV_per_magnetic_atom": 2.4}, {"order": "spins opposed in 2/5 of the Mn–Mn pairs at 5.27 Å, all at 5.29 Å and none at 7.44 Å", "energy_meV_per_magnetic_atom": 3.3}]}, "ground_state": {"method": "r²SCAN+U", "program": "dft", "energy_above_hull_meV_per_atom": 50}, "notes_on_the_results": {"notes": ["By their coarse meshes of k-points, the list's energies can be several meV off.", "This is the lowest state found from 12 collinear starts. The list's distances and energies, per Mn, are from rougher runs with fewer k-points, on the structure relaxed from parallel spins. With the full k-points, and relaxed only where that promised a gain, the best other state of short period (spins opposed in 2/5 of the pairs at 5.27 Å, all at 5.29 Å and all at 7.44 Å) lies 3.3 meV per Mn higher. An order that turns over less often, as with two layers up and two down, lies closer to parallel spins, at +1.7 meV per Mn with the full k-points, but isn't counted as the best other state. At least one more order whose period is longer than the shortest in its direction lies closer too, and isn't counted either. The list leaves out further states, from +3.3 up."]}}